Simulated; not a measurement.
{"formula": "Rb5AuO2Se", "space_group": "P4/mmm", "property": "spin–orbit splittings at the band edges", "method": {"name": "r²SCAN with spin–orbit coupling", "program": "dft", "known_error": "In our tests on 11 semiconductors with no atom heavier than tellurium, r²SCAN's split-off energies were typically 5% under the measured ones (in Carrier and Wei, arXiv:cond-mat/0403409), while its gaps are usually too narrow, and its spin splittings have had only one test against measurement (Sakano et al., arXiv:1205.3005)."}, "notes": ["The bands, and so the gap, were made self-consistent with spin–orbit coupling, with no atom moved.", "The crystal has an inversion, which with time reversal keeps every level twofold, so no band's spins are split.", "The remaining notes are on the crystal's structure and ground state.", "In our tests on compounds of Rh, Ir, Pd, Pt or Au with oxygen or a halogen, the gap in r²SCAN+rVV10 was typically 30 to 50% narrower than HSE06's, which may itself be too wide.", "With spin–orbit coupling a gap in r²SCAN+rVV10 is usually too narrow, so it needn't be nearer the real one than the gap without."], "structure": {"cell": {"a": 5.518, "c": 9.347}, "sites": [["Rb", "1a", 0, 0, 0], ["Rb", "4i", 0, 0.5, 0.2538], ["Au", "1b", 0, 0, 0.5], ["O", "2g", 0, 0, 0.2863], ["Se", "1c", 0.5, 0.5, 0]], "relaxed_in": "r²SCAN+rVV10", "starting_structure": "a calculated one from the Alexandria database"}, "values": {"r²SCAN_gap_without_the_coupling_eV": 1.48, "r²SCAN_gap_with_the_coupling_eV": 1.36, "valence_top_at": "Z", "conduction_bottom_at": "X", "valence_spin_splitting_meV": 0, "valence_spin_splitting_coefficient_α_eV_Å": 0, "conduction_spin_splitting_meV": 0, "conduction_spin_splitting_coefficient_α_eV_Å": 0}, "ground_state": {"method": "r²SCAN+rVV10", "program": "dft", "energy_above_hull_meV_per_atom": 1, "magnetic_order": "none"}, "notes_on_the_results": {"notes": ["Without the coupling, neither edge is a threefold level that lies clear of the other bands, so no split-off energy is given."]}, "run_times": {"this_property": ["r²SCAN single point, 2 runs (9 atoms): 7 s (36 k-points) and 16 s (128 k-points) on 4 vCPUs (Intel Xeon).", "r²SCAN single point with band energies, 2 runs (9 atoms, 36 k-points): 11 s (bands at 19 k-points) and 16 s (bands at 43 k-points) on 4 vCPUs (Intel Xeon).", "r²SCAN+SOC single point with band energies (9 atoms, 36 k-points, with a search for the band edges over many further k-points): 13 s on 16 vCPUs (Intel Xeon).", "Together these used 6.8 vCPU-minutes."]}}